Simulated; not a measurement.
{"formula": "Rh3InSnS2", "space_group": "R-3m", "property": "effective masses", "method": {"name": "r²SCAN without spin–orbit coupling or phonons, as the bare bands' conductivity masses, averaged over each edge's carriers at 300 K", "program": "The DFT code and BoltzTraP2 26.3.1", "known_error": "We have no test on the edges of a gap that may lie between d levels, whose masses depend strongly on the functional."}, "notes": ["A carrier's mass is the harmonic mean over directions.", "The distance to the next band is the least at one k-point, among the states within 0.1 eV of the edge.", "Spin–orbit coupling on its heavy atoms can change the masses markedly.", "Spin–orbit coupling splits a degenerate valence top, and can make the holes' density-of-states mass lighter.", "Coordinates of k are in the reciprocal axes of the conventional cell.", "The remaining notes are on the crystal's structure and ground state.", "The ground state's two gaps alone don't show whether spin–orbit coupling has inverted the bands.", "With spin–orbit coupling a gap in r²SCAN is usually too narrow, unless the bands are inverted, so it needn't be nearer the real one than the gap without."], "caution": "Some of these results are doubtful; see the notes after them.", "structure": {"cell": {"a": 5.614, "c": 13.685}, "sites": [["Rh", "9d", 0.5, 0, 0.5], ["In", "3a", 0, 0, 0], ["Sn", "3b", 0, 0, 0.5], ["S", "6c", 0, 0, 0.2856]], "relaxed_in": "r²SCAN", "starting_structure": "a calculated one from the Open Quantum Materials Database"}, "values": {"electron_mass_mₑ": 1.1, "electron_masses_by_direction_mₑ": {"in the ab plane": 1.2, "along c": 0.97}, "electron_density_of_states_mass_mₑ": 4.7, "effective_density_of_conduction_states_at_300_K_per_cm3": 2.6e+20, "conduction_bottom_at": "near k = (0.35, 0.35, 0)", "distance_to_the_next_conduction_band_eV": 0.25, "hole_mass_mₑ": 0.29, "hole_masses_by_direction_mₑ": {"in the ab plane": 0.25, "along c": 0.41}, "hole_density_of_states_mass_mₑ": 0.43, "effective_density_of_valence_states_at_300_K_per_cm3": 7e+18, "valence_top_at": "zone-boundary point k = (0, 0, 1.5)", "distance_to_the_next_valence_band_eV": 0.0}, "ground_state": {"method": "r²SCAN", "program": "dft", "energy_above_hull_meV_per_atom": 0, "magnetic_order": "none"}, "notes_on_the_results": {"notes": ["Two bands meet at the valence top, to within 5 meV.", "HSE06 puts the conduction bottom at zone-boundary point k = (0, 0, 1.5), so the electrons' masses may differ from these.", "The remaining notes are on the crystal's structure and ground state.", "In r²SCAN, a gap as narrow as this crystal's is often half the real one, or less."]}, "run_times": {"this_property": ["r²SCAN single point with band energies, 3 runs (7 atoms, 6×6×6 k-mesh): from 6 s (bands at 1 k-point) to 15 s (bands at 217 k-points) on 4 vCPUs (AMD EPYC), summing to 31 s.", "r²SCAN single point with band energies, 4 runs (7 atoms, 6×6×6 k-mesh): from 5 s to 13 s (both of those: bands at 320 k-points) on 16 vCPUs (AMD EPYC), summing to 34 s.", "BoltzTraP2, band interpolation and Boltzmann transport (7 atoms, 6 bands, 748 irreducible k-points): 32 s on 4 vCPUs (AMD EPYC).", "Together these used 13 vCPU-minutes."]}}